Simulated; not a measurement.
{"formula": "LaAuGa2", "space_group": "Cmcm", "property": "orbital make-up of the electronic states", "method": {"name": "r²SCAN, with Löwdin's projections of the states", "program": "our DFT code", "known_error": "In our tests on 61 crystals, our DFT code and VASP agreed within 0.05 eV on a centre and 1 point on a share nine times in ten, but another choice of orbitals often changes a share by 10 to 60% of itself, and typically moves a centre by 0.1 eV, or by 0.3 for an early metal's d and 0.7 for a metal's p."}, "notes": ["Our DFT code projects the states on free atoms' orbitals, made orthogonal by Löwdin's method, and our own script averages over energy, so counts and shares are approximate.", "A shell's centre is the mean energy of the middle 80% of its filled states, over all its element's atoms, and its marks are the means around their 10% and 90% points. Its count includes its share of the bonds, so a formally empty shell has one too.", "Energies are from the Fermi level, and states are counted down to −12 eV, or −17 for La 5d, Ga 4s and Ga 4p. A shell may have gaps between its marks, so its centre is a mean and needn't be a level. Weight in a distant band can pull a mark far out, and the centre too.", "Densities of states are of both spins, and are converged to about 5%, except beside narrow peaks and in dips. Those at the Fermi level are averaged over about 0.1 eV, so beside a steep edge they take in its tail.", "The rest of the states lies in shells that aren't named, such as most elements' outer s, or in no orbital, as between the atoms. Most metals' empty p shells aren't projected on, so their neighbours' counts and shares take in part of that weight.", "The d shell of La is wide enough to take in part of the neighbours' states, so its weight in the filled states and at the Fermi level can be too high.", "The f shell of La is empty in the free atom, so its count is mixed in from other states, and its weight in the filled states and at the Fermi level depends much on the projection.", "These states are calculated without spin–orbit coupling, which would split Au 5d."], "structure": {"cell": {"a": 4.427, "b": 18.237, "c": 4.372}, "sites": [["La", "4c", 0, 0.1077, 0.25], ["Au", "4c", 0, 0.3278, 0.25], ["Ga", "4c", 0, 0.467, 0.25], ["Ga", "4c", 0, 0.7508, 0.25]], "relaxed_in": "r²SCAN", "starting_structure": "a calculated one from the Alexandria database"}, "values": {"filled_shells": {"La 5d": {"electrons_per_atom": 2.0, "centre_eV": -2.22, "lower_mark_eV": -6.9, "upper_mark_eV": -0.2}, "La 4f": {"electrons_per_atom": 0.1, "centre_eV": -1.71, "lower_mark_eV": -5.5, "upper_mark_eV": -0.2}, "Au 5d": {"electrons_per_atom": 9.4, "centre_eV": -5.31, "lower_mark_eV": -6.4, "upper_mark_eV": -4.1}, "Ga 4s": {"electrons_per_atom": 1.1, "centre_eV": -6.51, "lower_mark_eV": -8.9, "upper_mark_eV": -2.2}, "Ga 4p": {"electrons_per_atom": 2.2, "centre_eV": -2.7, "lower_mark_eV": -6.9, "upper_mark_eV": -0.4}}, "states_at_the_fermi_level_per_eV_per_atom": 0.47, "mean_states_per_eV_per_atom_in_ranges_from_the_fermi_level": {"−1.5 to 0 eV": 0.59, "−0.3 to 0 eV": 0.55, "0 to 0.3 eV": 0.44, "0 to 1.5 eV": 0.37}, "shares_at_the_fermi_level_percent": {"Ga 4p": 40, "La 5d": 38, "Au 5d": 6, "La 4f": 5, "Ga 4s": 4, "the rest": 6}, "states_at_the_fermi_level_per_eV_per_atom_of_its_element": {"La 5d": 0.72, "La 4f": 0.096, "Au 5d": 0.12, "Ga 4s": 0.04, "Ga 4p": 0.38}}, "ground_state": {"method": "r²SCAN", "program": "our DFT code", "energy_above_hull_meV_per_atom": 9, "magnetic_order": "none"}, "notes_on_the_results": {"notes": ["Within 1.5 eV of the Fermi level the density of states, per eV and atom and averaged over about 0.1 eV, is highest (0.65) at −0.60 eV. It stays above half of that from −2.08 to +0.93 eV, which reaches beyond those 1.5 eV. Within 1.5 eV of the Fermi level it is lowest (0.23) at +1.25 eV."]}, "run_times": {"this_property": ["Our DFT code, r²SCAN single point with density of states (8 atoms, 8×8×8 k-mesh, 15×15×15 k-mesh for the density of states): 39 s on 16 vCPUs (AMD EPYC)."]}}